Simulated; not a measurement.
{"formula": "RbAg2TiF8", "space_group": "P-1", "property": "relaxed structure and formation energy", "method": {"name": "r²SCAN", "program": "dft", "known_error": "On oxides and halides in our tests, it missed measured formation enthalpies by 0.07 eV per atom and volumes by 1% on average. Its competing phases and elements may have used any of our builds. Put on one zero, their energies agreed within 0.13 meV per atom in nine of ten, but about one magnetic run in fifty ended in another state."}, "notes": ["The hull is built from a list of measured and predicted phases of these elements, in the same method. Most of those were relaxed by a learned potential and then loosely by DFT, which in a few left the potential's cell as it was.", "In our tests the cohesive energies of 22 transition metals missed by 0.4 eV per atom on average, and a compound carries its elements' errors in proportion.", "A label such as F1 counts that element's sites, in the structure's order.", "The formation energy is relative to bcc Rb, fcc Ag, ω-Ti (lower in r²SCAN than its usual form) and F₂ molecules.", "Our list of phases has no other structure of this formula, so none was compared.", "r²SCAN can choose the wrong magnetic order, or give one to a crystal that really has none."], "caution": "Some of these results are doubtful; see the notes after them.", "values": {"formation_energy_eV_per_atom": -2.565, "energy_above_hull_meV_per_atom": 70, "cohesive_energy_eV_per_atom": 4.08, "band_gap_eV": 0.47, "gap_is_direct": false, "least_direct_gap_eV": 0.51, "density_g_per_cm3": 4.23, "volume_Å3_per_atom": 16.39, "magnetic_order": "ferromagnetic", "kind_of_order_is_decided_in_this_method": false, "net_moment_μB_per_formula_unit": 1.0, "dimensions_of_bonding": 3, "is_polar": false, "nearest_neighbours_Å": {"Ti–F": 1.87, "Ag–F": 2.15, "Rb–F": 2.82}, "neighbours": {"Rb": "8 F at 2.82 to 2.90 Å", "Ag": "5 F at 2.15 to 2.52 Å", "Ti": "6 F (2 at 1.87 and 4 at 1.88 Å) [TiF₆ octahedron]", "F1 and F2": "1 Ti at 1.87 to 1.88 Å, 1 Ag at 2.30 to 2.52 Å (Ti–F–Ag 137 to 155°) and 1 Rb at 2.86 to 2.90 Å", "F3": "1 Ti at 1.88 Å and 1 Ag at 2.22 Å (Ti–F–Ag 120°)", "F4": "2 Ag at 2.15 and 2.21 Å (109° apart) and 2 Rb at 2.82 and 2.88 Å"}, "shortest_distances_of_other_pairs_Å": {"Ag–Ag": 3.54, "Ag–Ti": 3.56, "Rb–Ag": 3.68, "Rb–Ti": 3.85}, "lowest_mixture_of_other_formulas": [{"formula": "Ag2TiF6", "space_group": "P-31m", "share_of_atoms": 0.375, "formation_energy_eV_per_atom": -2.602, "structure_is_by_analogy": true}, {"formula": "Rb2TiF6", "space_group": "P-3m1", "share_of_atoms": 0.375, "formation_energy_eV_per_atom": -3.539, "structure_is_by_analogy": true}, {"formula": "AgF2", "space_group": "Pbca", "share_of_atoms": 0.25, "formation_energy_eV_per_atom": -1.328, "structure_is_from": "the Materials Project"}], "energy_above_that_mixture_meV_per_atom": 70}, "structure": {"cell": {"a": 4.868, "b": 5.445, "c": 7.702, "alpha": 102.24, "beta": 98.83, "gamma": 84.42}, "sites": [["Rb", "1a", 0, 0, 0], ["Ag", "2i", 0.4245, 0.4756, 0.7648], ["Ti", "1b", 0, 0, 0.5], ["F", "2i", 0.1264, 0.7703, 0.3065], ["F", "2i", 0.2214, 0.8274, 0.6635], ["F", "2i", 0.2844, 0.2154, 0.5099], ["F", "2i", 0.4593, 0.2694, 0.9858]], "relaxed_in": "r²SCAN", "before_relaxation": {"source": "a calculated one from the Alexandria database", "space_group": "P-1", "cell": {"a": 4.938, "b": 5.418, "c": 7.687, "alpha": 96.15, "beta": 94.11, "gamma": 91.42}, "sites": [["Rb", "1a", 0, 0, 0], ["Ag", "2i", 0.4361, 0.4844, 0.7626], ["Ti", "1b", 0, 0, 0.5], ["F", "2i", 0.1393, 0.796, 0.3157], ["F", "2i", 0.1785, 0.8151, 0.6676], ["F", "2i", 0.3032, 0.2316, 0.5151], ["F", "2i", 0.4873, 0.2662, 0.9952]]}}, "notes_on_the_results": {"notes": ["DFT reaches this structure both by itself and after a learned potential has taken the relaxation's first steps. No distortion of lower symmetry was looked for, except any that an order of spins or orbitals brings, so the crystal may be unstable against one.", "Another state ties with parallel spins, which are shown by convention.", "Through its 5 F, Ag shares an edge with 1 Ag, and corners with 3 Ti. Through its 6 F, Ti shares corners with 6 Ag. That count leaves out Rb.", "The magnetic order is undecided, since the lowest states are too close to rank with confidence.", "The gap depends on the order: in r²SCAN and on the same k-points, another state, with opposed spins and no net moment, has a gap that is 0.09 eV wider.", "The band gap is indirect, from the zone-boundary point k = (0.5, 0, −0.5) to the zone-boundary point k = (0, 0.5, −0.5). Both edges of the gap belong to the minority spin. The least direct gap within one spin lies at the zone-boundary point k = (0.5, 0, −0.5). Here k is in the reciprocal axes of the conventional cell.", "In r²SCAN, a gap as narrow as this crystal's is often half the real one, or less."]}, "run_times": {"relaxation_and_ground_state": ["The learned potential PET-MAD, first guess at the structure, which DFT may not use (12 atoms): 15 s on 4 vCPUs (AMD EPYC).", "r²SCAN single point, 3 runs (12 atoms): from 15 s (60 k-points, spin-polarised) to 16 s (72 k-points, light settings) on 4 vCPUs (Intel Xeon), summing to 47 s.", "r²SCAN single point, 35 runs (spin-polarised): from 5 s (12 atoms, 72 k-points, light settings) to 97 s (48 atoms, 56 k-points) on 16 vCPUs, summing to 12 min.", "r²SCAN relaxation, 5 runs (spin-polarised): from 9 s (12 atoms, 60 k-points, 2 steps) to 75 s (24 atoms, 48 k-points, 8 steps) on 16 vCPUs (Intel Xeon), summing to 2.4 min.", "r²SCAN single point with band energies, 3 runs (12 atoms, 224 k-points, spin-polarised): from 14 s (bands at 15 k-points) to 1.9 min (bands at 336 k-points) on 16 vCPUs (Intel Xeon), summing to 2.6 min.", "Together these used 4.6 vCPU-hours."]}}